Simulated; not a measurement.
{"formula": "CeMo2SbO9", "space_group": "C2/c", "property": "band gap", "method": {"name": "HSE06, without phonons or spin–orbit coupling", "program": "dft", "known_error": "We have no test on such magnets, and in our tests on 44 magnetic insulators of 3d metals HSE06 missed the measured gap by 0.7 eV on average."}, "notes": ["HSE06's band edges were sought on its k-mesh, at points where the ground state's bands lie at or near their edges, and where its own levels pointed to a narrower gap. So a place that symmetry doesn't fix is usually taken from those bands, and is only rough.", "Spin–orbit coupling, which is left out, splits a partly filled f shell, and may change this gap markedly.", "Coordinates of k are in the reciprocal axes of the conventional cell.", "The remaining notes are on the crystal's structure and ground state.", "r²SCAN+U can choose the wrong magnetic order, or give one to a crystal that really has none."], "caution": "The crystal's structure or ground state is in some doubt; see the notes after the results.", "structure": {"cell": {"a": 13.158, "b": 14.568, "c": 10.949, "beta": 123.57}, "sites": [["Ce", "4e", 0, 0.124, 0.25], ["Ce", "4e", 0, 0.6754, 0.25], ["Mo", "8f", 0.1543, 0.1058, 0.0284], ["Mo", "8f", 0.2488, 0.186, 0.6984], ["Sb", "8f", 0.134, 0.4864, 0.5369], ["O", "8f", 0.0178, 0.443, 0.5986], ["O", "8f", 0.0773, 0.0181, 0.9027], ["O", "8f", 0.0848, 0.2107, 0.9424], ["O", "8f", 0.1224, 0.2634, 0.2796], ["O", "8f", 0.1438, 0.0874, 0.1808], ["O", "8f", 0.1431, 0.1609, 0.5137], ["O", "8f", 0.1831, 0.2637, 0.7582], ["O", "8f", 0.1918, 0.4076, 0.9292], ["O", "8f", 0.2049, 0.4209, 0.1971]], "relaxed_in": "r²SCAN+U (U = 1 eV on Ce and 2.7 eV on Mo)", "starting_structure": "a calculated one from the Materials Project"}, "values": {"band_gap_eV": 2.75, "gap_type": "direct", "valence_top_at": "near k = (0.42, 0, 0.13)", "conduction_bottom_at": "near k = (0.42, 0, 0.13)", "least_direct_gap_eV": 2.75, "band_gap_with_spin_orbit_eV": null, "sizes_of_the_largest_moments_within_atomic_spheres_μB": {"Ce": 0.95}}, "ground_state": {"method": "r²SCAN+U", "program": "dft", "energy_above_hull_meV_per_atom": 11, "band_gap_eV": 1.22, "band_gap_with_spin_orbit_eV": 1.17, "magnetic_order": "ferromagnetic", "kind_of_order_is_decided_in_this_method": false}, "notes_on_the_results": {"notes": ["Both edges belong to the majority spin.", "The valence bands are as high at the zone-boundary point k = (0, 1, 0), to within 0.01 eV.", "HSE06 with spin–orbit coupling isn't set up here for magnets. The change that the coupling makes in r²SCAN+U would leave a gap of 2.70 eV, but what it does to this partly filled shell there needn't hold in HSE06.", "The remaining notes are on the crystal's structure and ground state.", "The magnetic order is undecided, since the lowest states are too close to rank with confidence."]}, "run_times": {"this_property": ["HSE06 single point with band energies (52 atoms, 2×2×2 k-mesh, bands at 2 k-points, spin-polarised): 46 min on 32 vCPUs (AMD EPYC)."]}}